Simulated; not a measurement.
{"formula": "FePt3", "space_group": "I4/mmm", "property": "optical response and colour of a metal", "method": {"name": "r²SCAN", "program": "dft", "known_error": "In our tests on 21 metals, its reflectance near 633 nm missed the measured one by 4 percentage points in the median, but by 19 to 28 in copper, TiN and AuAl₂, and in an earlier test by 38 in VN."}, "notes": ["The spectrum is that of independent particles, without local fields or spin–orbit coupling. The free electrons' damping isn't calculated, but taken as 0.1 eV. The transitions between bands are smeared by 0.1 eV, and their lifetimes, which would smooth peaks and dips, are left out.", "A reflectance is a flat surface's at normal incidence, and the colour is that of its mirror reflection in daylight. They and ε are means over polarisations. The film is free-standing and has that mean ε, and the sunlight is AM1.5G. The sphere is far smaller than the wavelength, and a value for a range is a mean over photon energy.", "These are the figures of the magnetic order that is given, and can change much with that order. The plasma energy and colour can be far off if the moments are false.", "The lowest plasmon is taken as the first energy at which ε₁ rises through zero with an ε₂ under 2, or under 5 if that zero is sharp.", "The remaining notes are on the crystal's structure and ground state.", "r²SCAN puts the magnetic metals Cr, Fe and Co too low in energy beside many of their compounds, so one that has been made can seem unstable, most of all where that element is among its competing phases.", "r²SCAN can give a metal moments that are too large, or that the real one lacks, and can choose the wrong order."], "structure": {"cell": {"a": 3.895, "c": 7.754}, "sites": [["Fe", "2a", 0, 0, 0], ["Pt", "2b", 0, 0, 0.5], ["Pt", "4d", 0, 0.5, 0.25]], "relaxed_in": "r²SCAN", "starting_structure": "a calculated one from the Alexandria database"}, "values": {"unscreened_plasma_energy_of_free_electrons_eV": 4.87, "least_unscreened_plasma_energy_over_polarisations_eV": 4.59, "polarisation_of_plasmon_and_onset": "along c", "lowest_plasmon_eV": null, "interband_onset_eV": null, "reflectance_percent": {"450 nm": 66, "550 nm": 65, "633 nm": 67, "650 nm": 67}, "permittivity_at_633_nm": {"ε1": -8.6, "ε2": 37}, "interband_ε2": {"0.5 eV": 90, "0.75 eV": 66, "1 eV": 50, "1.25 eV": 42, "1.5 eV": 37, "2 eV": 35, "3 eV": 17, "5 eV": 5.6}, "plasmonic_quality_−ε1/ε2_at_633_nm": 0.23, "colour_CIELAB": {"L*": 85, "a*": 1, "b*": 0, "C*": 1}, "sunlight_absorbed_by_an_opaque_piece_percent": 32, "daylight_through_a_10_nm_film_percent": 13, "width_of_hyperbolic_range_eV": 0.0, "absorption_of_a_small_sphere_in_water_um2_per_um3": {"400 to 700 nm": 10, "700 to 1350 nm": 3.4}, "mean_interband_ε2_from_800_to_2500_nm": 54}, "ground_state": {"method": "r²SCAN", "program": "dft", "energy_above_hull_meV_per_atom": 47, "magnetic_order": "ferromagnetic"}, "notes_on_the_results": {"notes": ["The free electrons' plasma energy is 4.87 eV (4.6 across c and 5.4 along c). The plasmon is given for light polarised along c, where the crystal conducts best. That polarisation's ε₁ first rises through zero at 6.39 eV, but with an ε₂ of 4.1 that is too damped to count as a plasmon. With such a loss a zero counts only if its width is under a fifth of its energy, and this one's width is 2.81 eV. That polarisation has no plasmon up to 24 eV.", "For light polarised along c, the ε₂ of the transitions between bands is already over 1 at 0.3 eV, the lowest energy that is looked at, so no onset is given.", "The absorption of a small sphere of it in water has no strong, clear peak between 0.5 and 5 eV, but rises to 95 μm² per μm³ by 5 eV. The sphere's plasmon needs ε₁ near −3.5 and a small ε₂.", "From 1.43 eV to 1.82 eV, ε₁ is negative for one polarisation and positive for another, and that is the widest of several such stretches. But to count as hyperbolic it has to be larger in size than ε₂ in both, and no such range is 0.05 eV wide. Within that stretch it comes nearest at 1.68 eV, where ε is 3.8 + 38i across c and −10 + 37i along c.", "The remaining notes are on the crystal's structure and ground state.", "The crystal lies 47 meV per atom above another structure of this formula, a measured one (COD 9013737) in space group Pm-3m."]}, "run_times": {"this_property": ["r²SCAN single point with independent-particle optics (4 atoms, 3,456 k-points, 39 empty bands, spin-polarised): 14 min on 4 vCPUs (AMD EPYC)."]}}